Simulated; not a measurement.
{"formula": "Y7SbAs5", "space_group": "Cmcm", "property": "Bader charges", "method": {"name": "r²SCAN+rVV10, with Bader's analysis of the density", "program": "our DFT code", "known_error": "In our tests on over 100 crystals, our DFT code's and VASP's mean charges of an element differed by 0.01 e in the median, and by about 0.3 e at most, in perchlorates, where our DFT code's match a calculation with all the electrons."}, "notes": ["Sites are numbered by element in the order of the structure's list, and are given only where an element's atoms differ by 0.05 e or more.", "A Bader charge is not an oxidation state: in a salt it's usually smaller, and in an alloy it also counts how the atoms share the space.", "Our own script averages the atoms' charges, and gives any maximum of the density on a bond between two like atoms of a non-metal or metalloid to those atoms.", "Electrons between the atoms, as in an electride, count as an atom's unless the density has a maximum there.", "The values leave out spin–orbit coupling."], "structure": {"cell": {"a": 4.127, "b": 13.472, "c": 24.233}, "sites": [["Y", "4c", 0, 0.4701, 0.25], ["Y", "8f", 0, 0.0902, 0.6054], ["Y", "8f", 0, 0.176, 0.1754], ["Y", "8f", 0, 0.3634, 0.5349], ["Sb", "4c", 0, 0.7998, 0.25], ["As", "4a", 0, 0, 0], ["As", "8f", 0, 0.2724, 0.0735], ["As", "8f", 0, 0.4563, 0.6424]], "relaxed_in": "r²SCAN+rVV10", "starting_structure": "a calculated one from the Alexandria database"}, "values": {"mean_charges_e": {"Y": 1.65, "Sb": -1.95, "As": -1.92}, "charges_of_unlike_sites_e": {"Y1": 1.54, "Y2": 1.77, "Y3": 1.47, "Y4": 1.78, "As1": -1.87, "As2": -1.91, "As3": -1.96}, "mean_basin_volumes_Å3": {"Y": 17.5, "Sb": 46.0, "As": 33.7}}, "ground_state": {"method": "r²SCAN+rVV10", "program": "our DFT code", "energy_above_hull_meV_per_atom": 7, "magnetic_order": "none"}, "run_times": {"this_property": ["Our DFT code, r²SCAN+rVV10 single point with Bader charges (26 atoms, 160 k-points): 73 s on 16 vCPUs (Intel Xeon)."]}}